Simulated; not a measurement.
{"formula": "Sc2Ge2O7", "space_group": "Fd-3m", "property": "electronic permittivity and Born charges", "method": {"name": "HSE06 perturbation theory, with the ions held, on the structure from r²SCAN", "program": "dft", "known_error": "In our tests of HSE06 on 19 crystals without moments, the electronic permittivity was typically 2% from the measured one, and at worst 35% too low."}, "notes": ["The indices and the reflectance, at normal incidence, hold well below the gap and above the vibrations, and the polarisability is by Clausius and Mossotti's relation.", "Tensors have x along a and y in the plane of a and b, and a Born tensor is that of the atom at its site's listed position, with a row for each direction of the field. An element's sites are numbered in the structure's order.", "The remaining notes are on the crystal's structure and ground state.", "The gap in r²SCAN is typically 20 to 30% too narrow, by our tests."], "caution": "Some of these results are doubtful; see the notes after them.", "structure": {"origin_choice": 2, "cell": {"a": 9.607}, "sites": [["Sc", "16c", 0, 0, 0], ["Ge", "16d", 0.5, 0.5, 0.5], ["O", "8a", 0.125, 0.125, 0.125], ["O", "48f", 0.4181, 0.125, 0.125]], "relaxed_in": "r²SCAN", "starting_structure": "a calculated one from the Materials Project"}, "values": {"electronic_permittivity": 4.08, "refractive_index": 2.02, "principal_refractive_indices": [2.02, 2.02, 2.02], "birefringence": 0.0, "reflectance_below_the_gap": 0.114, "electronic_polarisability_Å3_per_formula_unit": 13.4, "electronic_permittivity_tensor": [[4.08, 0, 0], [0, 4.08, 0], [0, 0, 4.08]], "born_charges_e": [{"site": "Sc", "mean": 3.91, "tensor": [[3.91, 0.09, 0.09], [0.09, 3.91, 0.09], [0.09, 0.09, 3.91]]}, {"site": "Ge", "mean": 4.16, "tensor": [[4.16, -0.27, -0.27], [-0.27, 4.16, -0.27], [-0.27, -0.27, 4.16]]}, {"site": "O1", "mean": -2.62}, {"site": "O2", "mean": -2.25, "tensor": [[-2.18, 0, 0], [0, -2.29, -0.28], [0, -0.28, -2.29]]}]}, "measured": ["Measured on Sc2Ge2O7 (C2/m): refractive index 1.847."], "ground_state": {"method": "r²SCAN", "program": "dft", "energy_above_hull_meV_per_atom": 0, "magnetic_order": "none"}, "notes_on_the_results": {"notes": ["The structure's stability wasn't tested in HSE06. In r²SCAN a vibration at Γ is imaginary, at 23i cm⁻¹."]}, "run_times": {"this_property": ["HSE06 single point (22 atoms, 16 k-points): 9 s on 16 vCPUs (AMD EPYC).", "HSE06 DFPT permittivity and Born charges with their ground state (22 atoms, 16 k-points): 65 s on 16 vCPUs (AMD EPYC).", "Together these used 20 vCPU-minutes."]}}